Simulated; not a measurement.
{"formula": "C13H9N2O3ReS", "space_group": "P-1", "property": "Bader charges", "method": {"name": "r²SCAN+rVV10, with Bader's analysis of the density", "program": "our DFT code", "known_error": "In our tests on over 100 crystals, our DFT code's and VASP's mean charges of an element differed by 0.01 e in the median, and by about 0.3 e at most, in perchlorates, where our DFT code's match a calculation with all the electrons."}, "notes": ["Sites are numbered by element in the order of the structure's list, and are given only where an element's atoms differ by 0.05 e or more.", "A Bader charge is not an oxidation state: in a salt it's usually smaller, and in an alloy it also counts how the atoms share the space.", "Our own script averages the atoms' charges, and gives any maximum of the density on a bond between two like atoms of a non-metal or metalloid to those atoms.", "The values leave out spin–orbit coupling."], "caution": "The crystal's structure or ground state is in some doubt; see the notes after the results.", "structure": {"cell": {"a": 7.988, "b": 8.401, "c": 10.402, "alpha": 100.79, "beta": 103.12, "gamma": 95.27}, "sites": [["N", "2i", 0.0167, 0.1593, 0.2941], ["N", "2i", 0.0726, 0.5937, 0.8163], ["H", "2i", 0.0569, 0.0598, 0.6587], ["H", "2i", 0.0709, 0.2373, 0.9176], ["H", "2i", 0.0783, 0.6206, 0.5219], ["H", "2i", 0.2356, 0.9161, 0.4723], ["H", "2i", 0.2498, 0.7765, 0.183], ["H", "2i", 0.2673, 0.48, 0.9133], ["H", "2i", 0.3545, 0.5501, 0.2841], ["H", "2i", 0.4188, 0.3715, 0.3859], ["H", "2i", 0.4814, 0.142, 0.4954], ["Re", "2i", 0.2423, 0.809, 0.8093], ["C", "2i", 0.0183, 0.3338, 0.872], ["C", "2i", 0.0518, 0.0332, 0.353], ["C", "2i", 0.0989, 0.4142, 0.2404], ["C", "2i", 0.1292, 0.4693, 0.8702], ["C", "2i", 0.1477, 0.279, 0.3045], ["C", "2i", 0.1586, 0.6733, 0.183], ["C", "2i", 0.2162, 0.021, 0.4259], ["C", "2i", 0.2175, 0.5463, 0.2399], ["C", "2i", 0.2187, 0.9321, 0.977], ["C", "2i", 0.3158, 0.2738, 0.3762], ["C", "2i", 0.3506, 0.1443, 0.438], ["C", "2i", 0.3694, 0.9976, 0.7806], ["C", "2i", 0.4537, 0.741, 0.8946], ["O", "2i", 0.2014, 0.0091, 0.077], ["O", "2i", 0.4231, 0.3087, 0.0546], ["O", "2i", 0.4427, 0.1121, 0.7601], ["S", "2i", 0.2493, 0.6468, 0.583]], "relaxed_in": "r²SCAN+rVV10", "starting_structure": "a measured one from the Crystallography Open Database"}, "values": {"mean_charges_e": {"N": -1.33, "H": 0.08, "Re": 1.51, "C": 0.35, "O": -1.22, "S": -0.48}, "charges_of_unlike_sites_e": {"H1": 0.08, "H2": 0.09, "H3": -0.07, "H4": 0.11, "H5": 0.11, "H6": 0.11, "H7": 0.09, "H8": 0.1, "H9": 0.09, "C1": -0.02, "C2": 0.52, "C3": 0.52, "C4": 0.52, "C5": 0.52, "C6": -0.01, "C7": -0.03, "C8": 0.01, "C9": 0.84, "C10": 0.01, "C11": 0.0, "C12": 0.85, "C13": 0.85}, "mean_basin_volumes_Å3": {"N": 11.8, "H": 6.3, "Re": 13.8, "C": 10.4, "O": 19.2, "S": 30.4}}, "ground_state": {"method": "r²SCAN+rVV10", "program": "our DFT code", "energy_above_hull_meV_per_atom": 221, "magnetic_order": "none"}, "notes_on_the_results": {"notes": ["The basins leave out 4% of the cell, where the density is under 0.001 electrons per bohr³.", "The remaining notes are on the crystal's structure and ground state.", "Its volume ends 7% smaller than in the measured structure from which it began. The calculation leaves out thermal and zero-point expansion.", "In our tests on crystals of molecules, so narrow a gap in r²SCAN+rVV10 was typically 25 to 40% narrower than HSE06's."]}, "run_times": {"this_property": ["Our DFT code, r²SCAN+rVV10 single point with Bader charges (58 atoms, 72 k-points): 63 s on 16 vCPUs (Intel Xeon)."]}}